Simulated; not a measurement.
{"formula": "CaY2Ni9", "space_group": "R-3m", "property": "electric field gradients and quadrupole couplings", "method": {"name": "r²SCAN", "program": "our DFT code", "known_error": "In our tests on 74 crystals, none a known magnet or with a U, 83 quadrupole couplings lay typically 10% from the measured ones, but small ones can be far off, and in four salts with nearly degenerate d orbitals Fe's Mössbauer splittings were mostly 1.6 to 3 times too large."}, "notes": ["The gradients are for atoms at rest. Vzz is the tensor's principal value of largest size. A coupling is the size of eQVzz/h, for the isotope's tabulated quadrupole moment Q (Stone, IAEA, INDC(NDS)-0833, 2021). A site's number counts its element's sites in the structure's order.", "The gradients are those of the magnetic state, whose order, uneven filling of the orbitals or slight distortion can give a site a gradient or an asymmetry that the structure's symmetry forbids. Where it makes a site's atoms differ, the largest is given. An NQR line leaves out the hyperfine field of that order, which would split it."], "caution": "Some of these results are doubtful; see the notes after them.", "structure": {"cell": {"a": 4.949, "c": 24.018}, "sites": [["Ca", "3a", 0, 0, 0], ["Y", "6c", 0, 0, 0.138], ["Ni", "3b", 0, 0, 0.5], ["Ni", "6c", 0, 0, 0.3328], ["Ni", "18h", 0.1663, 0.8337, 0.2519]], "relaxed_in": "r²SCAN", "starting_structure": "a calculated one from the Open Quantum Materials Database"}, "values": {"sites": {"Ca": {"Vzz_1e21_V_per_m2": 3.03, "asymmetry": 0.0, "Vzz_axis": "along c", "isotope": "43Ca", "quadrupole_coupling_size_MHz": 2.99, "highest_NQR_line_MHz": 0.641}, "Y": {"Vzz_1e21_V_per_m2": 1.23, "asymmetry": 0.0}, "Ni1": {"Vzz_1e21_V_per_m2": -2.83, "asymmetry": 0.0, "isotope": "61Ni", "quadrupole_coupling_size_MHz": 11.1, "highest_NQR_line_MHz": 5.55}, "Ni2": {"Vzz_1e21_V_per_m2": 0.95, "asymmetry": 0.0, "isotope": "61Ni", "quadrupole_coupling_size_MHz": 3.73, "highest_NQR_line_MHz": 1.86}, "Ni3": {"Vzz_1e21_V_per_m2": -2.38, "asymmetry": 0.47, "isotope": "61Ni", "quadrupole_coupling_size_MHz": 9.33, "highest_NQR_line_MHz": 4.84}}}, "ground_state": {"method": "r²SCAN", "program": "our DFT code", "energy_above_hull_meV_per_atom": 22, "magnetic_order": "ferromagnetic"}, "notes_on_the_results": {"notes": ["The gradient at Ni1, Ni2 and Ni3 is less sure than the known error says. In our repeats of gradients over 0.3 × 10²¹ V/m² that passed our other checks, our DFT code's and VASP's sizes differed by over a quarter at 17 of 48 sites of Ni and 12 of 44 of Ir, against 4% of all others.", "At Y, Ni1, Ni2 and Ni3, a coarser mesh of k-points may change the gradient by up to a quarter, or by 0.04 × 10²¹ V/m² where it is small.", "The remaining notes are on the crystal's structure and ground state.", "Another structure of this formula, one built by analogy with a form of Pr₂MgNi₉, in space group R3m, lies 16 meV per atom below the crystal.", "DFT often gives a metal weak moments that the real one lacks, so this one's may not be real."]}, "run_times": {"this_property": ["Our DFT code, r²SCAN single point with electric field gradients, 2 runs (12 atoms, spin-polarised): 15 s (500 k-points) and 31 s (1,323 k-points) on 16 vCPUs (AMD EPYC)."]}}